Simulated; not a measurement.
{"formula": "Na2HfGe2O7", "space_group": "P-1", "property": "electric field gradients and quadrupole couplings", "method": {"name": "r²SCAN", "program": "dft", "known_error": "In our tests on 74 crystals, 83 quadrupole couplings of various elements lay typically 10% from the measured ones, and within 25% four times in five, though small ones can be far off."}, "notes": ["The gradients are for atoms at rest. Vzz is the tensor's principal value of largest size. A coupling is the size of eQVzz/h, for the isotope's tabulated quadrupole moment Q (Stone, IAEA, INDC(NDS)-0833, 2021). A site's number counts its element's sites in the structure's order.", "Spin–orbit coupling is left out, which can move the gradients at and beside Hf. In our tests it moved some heavy elements' by next to nothing, and Bi's in Bi₂Se₃ by over half.", "The remaining notes are on the crystal's structure and ground state.", "The gap in r²SCAN is typically 20 to 30% too narrow, by our tests."], "structure": {"cell": {"a": 5.617, "b": 6.638, "c": 9.124, "alpha": 70.24, "beta": 89.11, "gamma": 87.36}, "sites": [["Na", "2i", 0.2269, 0.4085, 0.1193], ["Na", "2i", 0.2697, 0.157, 0.5048], ["Hf", "2i", 0.2673, 0.8014, 0.2773], ["Ge", "2i", 0.1988, 0.5521, 0.6644], ["Ge", "2i", 0.2752, 0.8553, 0.8563], ["O", "2i", 0.0459, 0.0206, 0.7521], ["O", "2i", 0.1022, 0.506, 0.3406], ["O", "2i", 0.2165, 0.5935, 0.8494], ["O", "2i", 0.2519, 0.7903, 0.5133], ["O", "2i", 0.2784, 0.7982, 0.0553], ["O", "2i", 0.4041, 0.3496, 0.6697], ["O", "2i", 0.4453, 0.0884, 0.2303]], "relaxed_in": "r²SCAN", "starting_structure": "a guess, made by putting other elements into another crystal's structure, and relaxing or resizing it with learned potentials"}, "values": {"sites": {"Na1": {"Vzz_1e21_V_per_m2": 1.29, "asymmetry": 0.59, "Vzz_axis": "at 83° to its shortest bond (to O)", "isotope": "23Na", "quadrupole_coupling_size_MHz": 3.23, "highest_NQR_line_MHz": 1.71}, "Na2": {"Vzz_1e21_V_per_m2": -0.97, "asymmetry": 0.58, "Vzz_axis": "towards a neighbouring O", "isotope": "23Na", "quadrupole_coupling_size_MHz": 2.45, "highest_NQR_line_MHz": 1.29}, "Hf": {"Vzz_1e21_V_per_m2": -7.67, "asymmetry": 0.79, "isotope": "177Hf", "quadrupole_coupling_size_MHz": 625, "highest_NQR_line_MHz": 125}, "Ge1": {"Vzz_1e21_V_per_m2": 7.28, "asymmetry": 0.44, "isotope": "73Ge", "quadrupole_coupling_size_MHz": 34.5, "highest_NQR_line_MHz": 5.66}, "Ge2": {"Vzz_1e21_V_per_m2": 8.48, "asymmetry": 0.22, "isotope": "73Ge", "quadrupole_coupling_size_MHz": 40.2, "highest_NQR_line_MHz": 6.67}, "O1": {"Vzz_1e21_V_per_m2": 9.57, "asymmetry": 0.05, "isotope": "17O", "quadrupole_coupling_size_MHz": 5.92, "highest_NQR_line_MHz": 1.78}, "O2": {"Vzz_1e21_V_per_m2": 8.86, "asymmetry": 0.27, "isotope": "17O", "quadrupole_coupling_size_MHz": 5.48, "highest_NQR_line_MHz": 1.62}, "O3": {"Vzz_1e21_V_per_m2": 8.79, "asymmetry": 0.79, "isotope": "17O", "quadrupole_coupling_size_MHz": 5.44, "highest_NQR_line_MHz": 1.49}, "O4": {"Vzz_1e21_V_per_m2": 9.14, "asymmetry": 0.24, "isotope": "17O", "quadrupole_coupling_size_MHz": 5.66, "highest_NQR_line_MHz": 1.68}, "O5": {"Vzz_1e21_V_per_m2": 9.35, "asymmetry": 0.1, "isotope": "17O", "quadrupole_coupling_size_MHz": 5.79, "highest_NQR_line_MHz": 1.73}, "O6": {"Vzz_1e21_V_per_m2": 9.76, "asymmetry": 0.15, "isotope": "17O", "quadrupole_coupling_size_MHz": 6.04, "highest_NQR_line_MHz": 1.8}, "O7": {"Vzz_1e21_V_per_m2": 9.06, "asymmetry": 0.15, "isotope": "17O", "quadrupole_coupling_size_MHz": 5.61, "highest_NQR_line_MHz": 1.68}}}, "ground_state": {"method": "r²SCAN", "program": "dft", "energy_above_hull_meV_per_atom": 0, "magnetic_order": "none"}, "run_times": {"this_property": ["r²SCAN single point with electric field gradients (24 atoms, 144 k-points): 19 s on 16 vCPUs (Intel Xeon)."]}}